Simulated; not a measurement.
{"formula": "ScTiS", "space_group": "P4/nmm", "property": "a calculation that gave no result", "of": {"calculation": "magnetocrystalline anisotropy", "settings": {"functional": "r2SCAN", "self-consistent": false}}, "method": {"name": "magnetocrystalline anisotropy, for the crystal as relaxed in r²SCAN", "program": "dft"}, "notes": ["The remaining notes are on the crystal's structure and ground state.", "r²SCAN can give a metal moments that are too large, or that the real one lacks, and can choose the wrong order."], "structure": {"origin_choice": 2, "cell": {"a": 3.61, "c": 8.364}, "sites": [["Sc", "2c", 0.25, 0.25, 0.1922], ["Ti", "2c", 0.25, 0.25, 0.5641], ["S", "2c", 0.25, 0.25, 0.8622]], "relaxed_in": "r²SCAN", "starting_structure": "a calculated one from the Alexandria database"}, "ground_state": {"method": "r²SCAN", "program": "dft", "energy_above_hull_meV_per_atom": 57, "magnetic_order": "antiferromagnetic"}, "notes_on_the_results": {"notes": ["The anisotropy is not settled, since the spins' response to spin–orbit coupling could not be solved."]}, "run_times": {"this_calculation": ["r²SCAN single point with force-theorem magnetic anisotropy, stopped by an error (12 atoms, 192 k-points, spin-polarised): 28 s on 16 vCPUs (AMD EPYC)."]}}